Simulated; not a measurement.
{"material": "ZrO2 with La on 12.5% of the cation sites, Ce on 6.25% of the cation sites and compensating vacancies on 3.12% of the O sites, stress-free", "series": ["Fluorite oxides with 4 La on cation sites, 2 Ce on cation sites and 2 anion vacancies, in a cell of 32 formula units, stress-free: the host changes", "ZrO2 with 4 X on cation sites, 2 Ce on cation sites and 2 anion vacancies, in a cell of 32 formula units, stress-free: the element X changes", "ZrO2 with 4 La on cation sites, 2 X on cation sites and 2 anion vacancies, in a cell of 32 formula units, stress-free: the element X changes", "ZrO2 with 2n La on cation sites, n Ce on cation sites and n anion vacancies, in a cell of 32 formula units, stress-free: the number n changes"], "method": "Plane-wave PAW DFT in our DFT code, with static nuclei, in a neutral periodic cell of 32 formula units, Zr26La4Ce2O62. Structures were searched with the learned potential PET-MAD, which also proposed the steps, and relaxed on r²SCAN+rVV10's forces at the k-point (¼, ¼, ¼). Values in r²SCAN, PBEsol and LDA are each relaxed again in that functional, on its own lattice, and HSE06's are single points on the r²SCAN+rVV10 structures. Energies, gaps and charges are taken on four k-points that include Γ, after a search for lower electronic states, which also tries spin in the main method, and in the others if the gap is narrow. A gap is between the last filled and the first empty level there, a defect's included. The smooth cutoff is centred at 570 eV, or 510 eV in HSE06. The cell's edges are free and its angles held, but for the monoclinic phase's own. The polar phase's long axis is a, its polar and spacer layers alternate along b, and its polar axis is c. Space groups are those of the pure oxides. Each phase was tested for a plateau by relaxing its atoms further, towards 0.001 eV/Å, and then its cell if they moved, and any fall of over 0.5 meV per formula unit was kept. The cations are in one fixed quasi-random arrangement. Coordinations are Hoppe's effective ones, with their weighted bond lengths. PET-MAD tried each compensating vacancy or guest anion on each site in turn, separately in each stress-free phase. With several such vacancies that reaches only a few of their arrangements, so a phase's lowest one may lie several to tens of meV per formula unit under the one that is given. The search for the tetragonal phase leans against forms in which Hf and Zr lose their eighth bond, and of two searches for a sevenfold phase, one that keeps it whole is preferred to one that half collapses. Two cells' levels are lined up by the mean electrostatic potential at their O atoms. There is no vibrational, surface or interface energy.", "known_errors": ["The checks against measurements give mean differences, for r²SCAN+rVV10 unless another method is named. Our marks were set beforehand. A value's is in brackets, and changes between compositions or stresses have to be within 50% of their size, with 80% going the right way.", "The polar phase's lattice constants, against measured ones of HfO2 with Ce, Y or Zr and of ZrO2: 0.6% off on 16 values (mark 1%). This met our marks.", "The HSE06 gap, against a film of Hf0.5Zr0.5O2: 6% too high on 1 value (mark 10%). This met our marks.", "The tetragonal phase's energy over the monoclinic's at 0 K, against the heats of that change in hot HfO2 and ZrO2: 28% too high on 2 values (mark 30%); the change is 98% off. This missed our marks.", "Whether the dopants with which one lab found a high remanent polarisation (Y, La, Sr, Ba, Nd, Sm and Er) favour polar over monoclinic HfO2, at 6.25%, more than those with a low one (Al, Ga, In, Mg, Co and Ni): 42 of 42 pairs go the right way. This met our marks. The order within either group wasn't tested.", "Which way HfO2's phases move with more Y, Sr, Ba, Mg or Ce, against experiment: 5 of 6 go the right way. This met our marks. The wrong one is Mg's.", "Other dopants weren't checked, nor the effects of vacancies or strain.", "VASP's r²SCAN+rVV10 differs by 6% on 23 energies (of 36 meV per formula unit on average).", "In undoped crystals, on 33 energies (of 47 meV per formula unit on average), the differences from the RPA are 6% for r²SCAN+rVV10, 33% for r²SCAN, 13% for PBEsol, 35% for LDA and 50% for HSE06.", "A doped cell's stress-free phases are searched twice, the second time harder. So a lower form may remain.", "Another quasi-random arrangement of the dopants changed 84 energies between phases by 24% on average, and 28 meV per formula unit at most."], "doubts": ["Some of these results are doubtful; see the notes after them."], "energy_over_the_polar_phase_meV_per_formula_unit": {"monoclinic (P2₁/c)": {"r²SCAN+rVV10": 44.3, "r²SCAN": 28.6, "PBEsol": 27.7, "LDA": 47.2, "HSE06": 16.6, "methods_agree_on_the_sign": "yes"}, "antipolar orthorhombic (Pbca)": {"r²SCAN+rVV10": 5.5, "r²SCAN": 7.2, "PBEsol": 4.9, "LDA": 3.9, "HSE06": 9.1, "methods_agree_on_the_sign": "yes"}, "tetragonal (P4₂/nmc)": {"r²SCAN+rVV10": -21.7, "r²SCAN": -17.7, "PBEsol": -21.7, "LDA": -31.4, "HSE06": -17.4, "methods_agree_on_the_sign": "yes"}}, "lowest_of_these": {"r²SCAN+rVV10": "tetragonal", "r²SCAN": "tetragonal", "PBEsol": "tetragonal", "LDA": "tetragonal", "HSE06": "tetragonal"}, "r²SCAN+rVV10_over_the_polar_phase_in_two_other_quasi_random_arrangements_searched_once_meV_per_formula_unit": [{"monoclinic": 0.1, "antipolar": 12.2, "tetragonal": -59.7}, "no polar phase was found"], "changes": {"from": "ZrO2, stress-free", "the monoclinic (P2₁/c) phase's energy over the polar phase's, in meV per formula unit": {"r²SCAN+rVV10": 78.5, "r²SCAN": 79.0, "PBEsol": 80.4, "LDA": 86.7, "HSE06": 79.3, "methods_agree_on_the_sign": "yes"}, "the antipolar orthorhombic (Pbca) phase's energy over the polar phase's, in meV per formula unit": {"r²SCAN+rVV10": 19.3, "r²SCAN": 17.2, "PBEsol": 16.1, "LDA": 17.1, "HSE06": 16.5, "methods_agree_on_the_sign": "yes"}, "the tetragonal (P4₂/nmc) phase's energy over the polar phase's, in meV per formula unit": {"r²SCAN+rVV10": -48.5, "r²SCAN": -48.1, "PBEsol": -47.7, "LDA": -41.5, "HSE06": -49.1, "methods_agree_on_the_sign": "yes"}, "the polar phase's gap, in eV": {"r²SCAN+rVV10": -2.39, "r²SCAN": -2.41, "PBEsol": -2.09, "LDA": -2.09, "HSE06": -2.05, "methods_agree_on_the_sign": "yes"}, "the polar phase's last filled and first empty levels, in eV": {"HSE06": [0.06, -2.0]}}, "phases": {"polar orthorhombic (Pca2₁)": {"search": "PET-MAD relaxed 371 starts, of which 126 kept this phase, and r²SCAN+rVV10 refined 4.", "r²SCAN+rVV10": {"a_b_c_A": [5.295, 5.185, 5.189], "volume_per_cation_site_A3": 35.61, "by_element": {"La": {"coordination": 7.2, "bond_A": 2.427, "bader_charge_e": 2.15}, "Zr": {"coordination": 6.5, "bond_A": 2.145, "bader_charge_e": 2.68}, "Ce": {"coordination": 7.5, "bond_A": 2.327, "bader_charge_e": 2.4}, "O": {"coordination": 3.3, "bond_A": 2.17, "bader_charge_e": -1.34}}, "mean_anion_shifts_from_fluorite_A": {"tetragonal_along_a": 0.269, "polar_along_c": 0.176, "antipolar_along_c": 0.186}, "rms_shift_from_the_pure_phase_A": 0.32}, "r²SCAN": {"a_b_c_A": [5.313, 5.197, 5.201]}, "PBEsol": {"a_b_c_A": [5.276, 5.172, 5.175]}, "LDA": {"a_b_c_A": [5.227, 5.135, 5.137]}, "gap_eV": {"r²SCAN+rVV10": 2.01, "r²SCAN": 1.99, "PBEsol": 1.78, "LDA": 1.81, "HSE06": 3.47}, "lowest_sites_found": [{"what": "anion vacancy", "bonded_sites": ["Zr", "Zr", "Zr"], "nearest_dopant_A": 3.5, "nearest_vacancy_A": 3.0}, {"what": "anion vacancy", "bonded_sites": ["La", "Zr", "Zr"], "nearest_dopant_A": 2.1, "nearest_vacancy_A": 3.0}]}, "monoclinic (P2₁/c)": {"search": "PET-MAD relaxed 347 starts, of which 111 kept this phase, and r²SCAN+rVV10 refined 13.", "r²SCAN+rVV10": {"a_b_c_A": [5.368, 5.227, 5.292], "angles_deg": [90.0, 90.0, 97.5], "volume_per_cation_site_A3": 36.81, "by_element": {"La": {"coordination": 6.7, "bond_A": 2.401, "bader_charge_e": 2.15}, "Zr": {"coordination": 6.4, "bond_A": 2.141, "bader_charge_e": 2.67}, "Ce": {"coordination": 6.6, "bond_A": 2.275, "bader_charge_e": 2.38}, "O": {"coordination": 3.3, "bond_A": 2.164, "bader_charge_e": -1.33}}}, "r²SCAN": {"a_b_c_A": [5.394, 5.249, 5.297], "angles_deg": [90.0, 90.0, 97.7]}, "PBEsol": {"a_b_c_A": [5.36, 5.226, 5.274], "angles_deg": [90.0, 90.0, 97.9]}, "LDA": {"a_b_c_A": [5.308, 5.183, 5.24], "angles_deg": [90.0, 90.0, 97.8]}, "gap_eV": {"r²SCAN+rVV10": 2.26, "r²SCAN": 2.23, "PBEsol": 2.01, "LDA": 2.06, "HSE06": 3.8}, "last_filled_and_first_empty_levels'_shifts_from_the_polar_phase_eV": {"HSE06": [-0.1, 0.24]}, "lowest_sites_found": [{"what": "anion vacancy", "bonded_sites": ["Ce", "Zr", "Zr"], "nearest_dopant_A": 2.1, "nearest_vacancy_A": 8.8}, {"what": "anion vacancy", "bonded_sites": ["La", "Zr", "Zr"], "nearest_dopant_A": 2.2, "nearest_vacancy_A": 8.8}]}, "antipolar orthorhombic (Pbca)": {"search": "PET-MAD relaxed 275 starts, of which 201 kept this phase, and r²SCAN+rVV10 refined 6.", "r²SCAN+rVV10": {"a_b_c_A": [5.287, 5.168, 5.195], "volume_per_cation_site_A3": 35.49, "by_element": {"La": {"coordination": 7.0, "bond_A": 2.421, "bader_charge_e": 2.15}, "Zr": {"coordination": 6.6, "bond_A": 2.149, "bader_charge_e": 2.68}, "Ce": {"coordination": 7.4, "bond_A": 2.326, "bader_charge_e": 2.4}, "O": {"coordination": 3.3, "bond_A": 2.174, "bader_charge_e": -1.34}}}, "r²SCAN": {"a_b_c_A": [5.301, 5.18, 5.209]}, "PBEsol": {"a_b_c_A": [5.27, 5.155, 5.181]}, "LDA": {"a_b_c_A": [5.227, 5.119, 5.142]}, "gap_eV": {"r²SCAN+rVV10": 2.11, "r²SCAN": 2.08, "PBEsol": 1.89, "LDA": 1.93, "HSE06": 3.56}, "last_filled_and_first_empty_levels'_shifts_from_the_polar_phase_eV": {"HSE06": [-0.07, 0.03]}, "lowest_sites_found": [{"what": "anion vacancy", "bonded_sites": ["Zr", "Zr", "Zr"], "nearest_dopant_A": 3.5, "nearest_vacancy_A": 3.0}, {"what": "anion vacancy", "bonded_sites": ["La", "Zr", "Zr"], "nearest_dopant_A": 2.1, "nearest_vacancy_A": 3.0}]}, "tetragonal (P4₂/nmc)": {"search": "PET-MAD relaxed 259 starts, of which 225 kept this phase, and r²SCAN+rVV10 refined 18.", "r²SCAN+rVV10": {"a_b_c_A": [5.21, 5.224, 5.182], "volume_per_cation_site_A3": 35.26, "by_element": {"La": {"coordination": 7.6, "bond_A": 2.446, "bader_charge_e": 2.16}, "Zr": {"coordination": 6.6, "bond_A": 2.155, "bader_charge_e": 2.69}, "Ce": {"coordination": 7.3, "bond_A": 2.31, "bader_charge_e": 2.41}, "O": {"coordination": 3.3, "bond_A": 2.18, "bader_charge_e": -1.34}}, "rms_shift_from_the_pure_phase_A": 0.36, "share_of_Hf_and_Zr_with_eight_bonds_of_those_that_vacancies_allow": 0.46}, "r²SCAN": {"a_b_c_A": [5.225, 5.249, 5.195]}, "PBEsol": {"a_b_c_A": [5.193, 5.208, 5.166]}, "LDA": {"a_b_c_A": [5.153, 5.158, 5.124]}, "gap_eV": {"r²SCAN+rVV10": 2.18, "r²SCAN": 2.21, "PBEsol": 1.95, "LDA": 1.95, "HSE06": 3.69}, "last_filled_and_first_empty_levels'_shifts_from_the_polar_phase_eV": {"HSE06": [-0.06, 0.16]}, "lowest_sites_found": [{"what": "anion vacancy", "bonded_sites": ["Zr", "Zr", "Zr", "Zr"], "nearest_dopant_A": 4.1, "nearest_vacancy_A": 5.4}, {"what": "anion vacancy", "bonded_sites": ["La", "Zr", "Zr", "Zr"], "nearest_dopant_A": 2.4, "nearest_vacancy_A": 5.4}]}, "non-polar orthorhombic (Pbcn)": {"search": "PET-MAD relaxed 387 starts, of which 0 kept this phase, and r²SCAN+rVV10 refined 2.", "not_found": "In r²SCAN+rVV10 it relaxed to a structure nearer to the tetragonal phase. It ended 0.33 Å rms from the pure tetragonal phase, with 4 atoms over 0.7 Å from its sites, and 23% of the way to the antipolar phase. That end lies at -14.5 meV per formula unit from the polar phase."}}, "r²SCAN+rVV10_structure_of_the_polar_phase": {"cell_A": [[10.59, 0.0, 0.0], [0.0, 10.371, 0.0], [0.0, 0.0, 10.377]], "fractional_positions": {"La": "0.0000 0.0157 0.0096; 0.5014 0.4940 0.5167; 0.4997 0.7495 0.7639; 0.7467 0.5026 0.2476", "Zr": "0.0131 0.0034 0.4947; 0.0083 0.2549 0.2655; 0.9815 0.2441 0.7388; 0.0152 0.5190 0.9875; 0.0087 0.5114 0.5008; 0.9904 0.7452 0.2483; 0.9826 0.7515 0.7477; 0.2406 0.0061 0.2528; 0.2289 0.0126 0.7472; 0.2658 0.2433 0.9875; 0.2610 0.2382 0.4969; 0.2325 0.5151 0.7469; 0.2610 0.7516 0.0036; 0.2632 0.7486 0.5058; 0.5217 0.0032 0.0072; 0.5072 0.0053 0.5020; 0.4839 0.2376 0.7477; 0.4912 0.5065 0.0037; 0.4880 0.7420 0.2541; 0.7361 0.9863 0.2685; 0.7355 0.0110 0.7393; 0.7510 0.2413 0.9911; 0.7634 0.2358 0.4860; 0.7563 0.5049 0.7448; 0.7631 0.7379 0.9946; 0.7634 0.7370 0.4995", "Ce": "0.2402 0.5022 0.2532; 0.4986 0.2422 0.2464", "O": "0.1552 0.1583 0.1375; 0.1165 0.1345 0.3794; 0.1286 0.1487 0.6237; 0.1135 0.1628 0.8690; 0.0532 0.4141 0.1597; 0.1377 0.3813 0.4118; 0.0734 0.4089 0.6732; 0.1679 0.4087 0.9215; 0.1296 0.6513 0.1188; 0.1122 0.6407 0.3769; 0.1286 0.6429 0.6202; 0.1132 0.6470 0.8677; 0.0758 0.9110 0.1948; 0.1786 0.9080 0.4298; 0.0631 0.9132 0.6690; 0.1809 0.9055 0.9136; 0.3911 0.1072 0.1181; 0.3651 0.1080 0.3763; 0.3797 0.1180 0.6190; 0.3617 0.1095 0.8690; 0.3575 0.3679 0.1280; 0.3781 0.3559 0.3795; 0.3330 0.3589 0.6466; 0.4202 0.3505 0.8978; 0.3875 0.6163 0.1306; 0.3593 0.6237 0.3779; 0.3642 0.6179 0.6366; 0.3537 0.6070 0.8896; 0.3166 0.8433 0.1836; 0.4300 0.8464 0.4280; 0.3148 0.8638 0.6655; 0.4256 0.8478 0.9542; 0.6604 0.1159 0.1232; 0.6158 0.1191 0.3760; 0.6383 0.1555 0.6214; 0.6093 0.1439 0.8792; 0.6280 0.3740 0.0829; 0.6400 0.3590 0.3876; 0.5969 0.3928 0.7138; 0.6231 0.6522 0.1215; 0.6217 0.6465 0.3764; 0.6534 0.6320 0.6292; 0.6300 0.5922 0.8880; 0.5702 0.9056 0.1831; 0.6745 0.8980 0.4307; 0.5690 0.9354 0.6726; 0.6695 0.8925 0.9076; 0.8894 0.2055 0.1187; 0.8696 0.1134 0.3622; 0.8836 0.1111 0.6145; 0.8529 0.1258 0.8599; 0.8955 0.3652 0.3866; 0.8362 0.3561 0.6333; 0.8755 0.3765 0.8985; 0.8903 0.6233 0.1146; 0.8763 0.6221 0.3817; 0.8899 0.6141 0.6265; 0.8682 0.6173 0.8693; 0.8300 0.8597 0.1531; 0.9176 0.8580 0.4071; 0.8161 0.8503 0.6623; 0.9149 0.8440 0.9050"}}, "notes_on_the_results": {"doubts": ["The cell that is listed as the polar phase is strongly distorted, and lies 39% of the way to the tetragonal phase. The other energies count from it.", "The cell that is listed as the antipolar phase is strongly distorted, and lies 26% of the way to the polar phase.", "The cell that is listed as tetragonal is so only on average. It has distorted with the cell's own period, and only 46% of the Hf and Zr that could have eight bonds keep them. An undistorted tetragonal phase would lie higher."]}, "run_times": ["one phase's search with PET-MAD, and its r²SCAN+rVV10 relaxations in our DFT code, 20 runs (94 atoms): 671 to 5,025 s each on 8 vCPUs (AMD EPYC, Intel Xeon).", "tighter r²SCAN+rVV10 relaxations of the phases in our DFT code, 11 runs (94 atoms): 55 to 180 s each on 8 vCPUs (AMD EPYC, Intel Xeon).", "r²SCAN+rVV10 single points in our DFT code, with a search for lower electronic states and Bader charges (94 atoms): 1,201 s on 8 vCPUs (Intel Xeon).", "the phases, bands and saddle relaxed again in r²SCAN, in our DFT code, with steps from PET-MAD (94 atoms): 391 s on 8 vCPUs (AMD EPYC).", "tighter r²SCAN relaxations of the phases in our DFT code (94 atoms): 603 s on 8 vCPUs (Intel Xeon).", "r²SCAN single points in our DFT code, with a search for lower electronic states (94 atoms): 662 s on 8 vCPUs (Intel Xeon).", "the phases, bands and saddle relaxed again in PBEsol, in our DFT code, with steps from PET-MAD (94 atoms): 311 s on 8 vCPUs (AMD EPYC).", "tighter PBEsol relaxations of the phases in our DFT code (94 atoms): 236 s on 8 vCPUs (Intel Xeon).", "PBEsol single points in our DFT code, with a search for lower electronic states (94 atoms): 209 s on 8 vCPUs (Intel Xeon).", "the phases, bands and saddle relaxed again in LDA, in our DFT code, with steps from PET-MAD (94 atoms): 229 s on 8 vCPUs (Intel Xeon).", "tighter LDA relaxations of the phases in our DFT code (94 atoms): 354 s on 8 vCPUs (Intel Xeon).", "LDA single points in our DFT code, with a search for lower electronic states (94 atoms): 352 s on 8 vCPUs (Intel Xeon).", "HSE06 single points in our DFT code, with a search for lower electronic states (94 atoms): 1,953 s on 16 vCPUs (Intel Xeon).", "r²SCAN+rVV10 single points in our DFT code, with a search for lower electronic states (94 atoms): 253 s on 8 vCPUs (Intel Xeon)."]}